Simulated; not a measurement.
{"formula": "LaNiIO6", "space_group": "P312", "property": "lattice thermal conductivity", "of": {"temperature_K": 600}, "method": {"name": "the phonons' Boltzmann equation with three-phonon, four-phonon and isotope scattering but none by spins, and wave-like tunnelling between branches, on forces from r²SCAN", "program": "The DFT code, phono3py 4.13 and FourPhonon 1.3, with our own scripts for the force constants", "known_error": "In our test of r²SCAN near 300 K on 44 crystals that are bonded in three dimensions, it lay typically 13% above single crystals' measured values and 50% above polycrystals', and one in ten was off by a factor of 2. None of those was a metal or a magnet, or held hydrogen."}, "notes": ["The crystal is taken as perfectly ordered, and any mixing of its elements on one kind of site, as in a solid solution, would usually lower the conductivity, and greatly if their masses differ widely.", "The conductivity is a mean over directions, for the perfect lattice as it is at 0 K, whether or not that survives to this temperature.", "The force constants were fitted to the forces in 40 randomly displaced supercells, with Born charges found by perturbation theory with PBEsol+U, on the crystal as relaxed in that, with a U of 6.2 eV on Ni.", "The strongest bonds set the cubic forces' share, which says little of a loosely held atom.", "The carriers' medians are weighted by the heat that each mode carries, and that of the free path needn't be the product of the other two. These medians follow whichever modes still carry the heat, so more scattering can raise them.", "Branches are counted from the lowest at each wavevector.", "The phonons' mesh has 1,331 wavevectors, and a listed mode's share of the heat is that of all its equivalent wavevectors together. The modes nearest Γ also stand for the longer waves that the mesh misses, so their shares, and those of the lowest frequencies, depend on the mesh.", "Tunnelling between branches is in the conductivity, and is left out of the shares of the heat and of the medians.", "The heat capacity and the diffusivity too are the vibrations' alone.", "Wavevectors q are in the reciprocal axes of the conventional cell.", "The values leave out spin–orbit coupling.", "The remaining notes are on the crystal's structure and ground state.", "r²SCAN can choose the wrong magnetic order, or give one to a crystal that really has none."], "caution": "Some of these results are doubtful; see the notes after them.", "values": {"conductivity_W_per_m_K": 3.1, "conductivity_by_axis_W_per_m_K": {"a": 3.2, "b": 3.2, "c": 3.1}, "isotopically_pure_conductivity_W_per_m_K": 3.2, "conductivity_in_100_nm_grains_W_per_m_K": 2.6, "frequency_below_which_heat_is_carried_in_100_nm_grains_cm-1": {"50%": 72, "90%": 248}, "percent_of_heat_by_the_lowest_three_branches_in_100_nm_grains": 77, "lattice_thermal_diffusivity_mm2_per_s": 1.1, "isochoric_heat_capacity_MJ_per_m3_K": 2.85, "heat_carriers": {"median_free_path_nm": 14, "median_speed_km_per_s": 2.9, "median_lifetime_ps": 4.5, "percent_of_heat_capacity_that_carries_half_the_heat": 1.2}, "frequency_below_which_heat_is_carried_cm-1": {"50%": 67, "90%": 208}, "percent_of_heat_by_frequency_cm-1": {"0 to 50": 32, "50 to 100": 46, "100 to 150": 9, "150 to 200": 3, "200 to 250": 3, "250 to 300": 2, "300 to 350": 1, "over 350": 5}, "percent_of_heat_by_branch": {"1": 24, "2": 29, "3": 28, "4": 3, "5": 1, "6": 2, "7 to 27": 12}, "modes_that_carry_the_most_heat": [{"branch": 3, "at": "q = (1/11, 0, 0)", "equivalent_wavevectors": 6, "frequency_cm-1": 42, "speed_km_per_s": 6.0, "lifetime_ps": 19, "percent_of_heat": 6.8}, {"branch": 2, "at": "q = (1/11, 0, 1/11)", "equivalent_wavevectors": 12, "frequency_cm-1": 28, "speed_km_per_s": 3.4, "lifetime_ps": 20, "percent_of_heat": 3.8}, {"branch": 3, "at": "q = (1/11, 0, 1/11)", "equivalent_wavevectors": 12, "frequency_cm-1": 52, "speed_km_per_s": 5.7, "lifetime_ps": 6.6, "percent_of_heat": 3.5}, {"branch": 1, "at": "q = (1/11, 0, 1/11)", "equivalent_wavevectors": 12, "frequency_cm-1": 26, "speed_km_per_s": 3.4, "lifetime_ps": 16, "percent_of_heat": 3.1}, {"branch": 3, "at": "q = (0, 0, 1/11)", "equivalent_wavevectors": 2, "frequency_cm-1": 32, "speed_km_per_s": 5.4, "lifetime_ps": 31, "percent_of_heat": 2.7}, {"branch": 2, "at": "q = (1/11, 0, 0)", "equivalent_wavevectors": 6, "frequency_cm-1": 25, "speed_km_per_s": 3.6, "lifetime_ps": 15, "percent_of_heat": 2.0}, {"branch": 1, "at": "q = (1/11, 0, 0)", "equivalent_wavevectors": 6, "frequency_cm-1": 16, "speed_km_per_s": 2.3, "lifetime_ps": 29, "percent_of_heat": 1.6}, {"branch": 3, "at": "q = (1/11, 1/11, 0)", "equivalent_wavevectors": 6, "frequency_cm-1": 70, "speed_km_per_s": 5.7, "lifetime_ps": 6.4, "percent_of_heat": 1.5}], "heat_capacity_weighted_anharmonic_linewidth_percent_of_frequency": 3.0, "cubic_forces_at_classical_thermal_displacements_percent_of_harmonic": 19, "four_phonon_percent_of_heat_carrying_phonons_scattering": 8, "tunnelling_percent_of_conductivity": 10}, "structure": {"cell": {"a": 5.194, "c": 5.175}, "sites": [["La", "1a", 0, 0, 0], ["Ni", "1d", "1/3", "2/3", 0.5], ["I", "1f", "2/3", "1/3", 0.5], ["O", "6l", 0.3807, 0.024, 0.7078]], "relaxed_in": "r²SCAN", "starting_structure": "a calculated one from the Alexandria database"}, "ground_state": {"method": "r²SCAN", "program": "dft", "energy_above_hull_meV_per_atom": 0, "magnetic_order": "antiferromagnetic"}, "notes_on_the_results": {"notes": ["The forces are those of the antiferromagnetic state that was calculated, at 0 K. Its spins then have less symmetry than the crystal, so the fit averages the force constants over their domains, and misses the harmonic forces by 1.2%. Heat that the spins carry is left out, and so is their scattering of phonons. That scattering would lower the lattice's part, above all where the spins are disordered. In our test at 300 K, MnF₂, MnO and MnTe, and NiO and Fe₂O₃ with a U, came out at 0.7 to 1.4 times their measured conductivities, but Cr₂O₃ at 3.4 times.", "The conductivity would be 8% higher without four-phonon scattering, and 1% higher in the relaxation-time approximation.", "Our own correction for the longest sound waves, which phono3py's mesh samples poorly, gives 10% of the conductivity.", "The grains' walls are taken to scatter every phonon. The conductivity in grains includes 0.30 W/(m K) of tunnelling, which was calculated again with the walls' scattering added to the modes' widths.", "Tunnelling isn't calculated again for the mean values without four-phonon scattering and with one isotope of each element, but is held at 0.30 W/(m K).", "By the fitted force constants, the lowest optical mode at Γ is 121 cm⁻¹, moving the atoms mostly perpendicular to c, with 63% of its kinetic energy on La, 18% on O and 13% on I; and the lowest mode of the waves that double the cell, at L, is 40 cm⁻¹, moving the atoms mostly perpendicular to c, with 52% of its kinetic energy on La, 21% on O and 18% on I. Under 40 cm⁻¹ the fit can be off by tens of cm⁻¹, and can hide a weak instability. A mode can be low because its atoms are heavy, so these shares needn't show which atom is held most loosely.", "A separate calculation of its harmonic spectrum, by frozen waves, found no imaginary mode at its own wavevectors.", "The remaining notes are on the crystal's structure and ground state.", "Without a U, the gap in r²SCAN of a compound with moments on an open d shell can be several times too narrow."]}, "run_times": {"this_property": ["Drawing of randomly displaced supercells: 3 s on 4 vCPUs (AMD EPYC).", "r²SCAN single point, 44 runs (spin-polarised): from 28 s (144 atoms, 2 k-points) to 5.9 min (180 atoms, 4 k-points) on 16 vCPUs, summing to 64 min.", "PBEsol+U single point, 2 runs (36 atoms, spin-polarised): 20 s (30 k-points) and 40 s (80 k-points) on 16 vCPUs (Intel Xeon).", "PBEsol+U relaxation (36 atoms, 30 k-points, spin-polarised, 5 steps): 27 s on 16 vCPUs (Intel Xeon).", "PBEsol+U single point with band energies, 2 runs (36 atoms, 80 k-points, spin-polarised): 55 s (bands at 19 k-points) and 64 s (bands at 42 k-points) on 16 vCPUs.", "PBEsol+U DFPT permittivity and Born charges with their ground state (36 atoms, 36 k-points, further k-points of its own for the field's response, spin-polarised): 3.0 min on 16 vCPUs (Intel Xeon).", "phono3py and FourPhonon, phonon Boltzmann transport with three-phonon scattering and randomly sampled four-phonon processes, after a fit of force constants to given forces (9 atoms, 1,331 three-phonon q-points): 4.2 min on 16 vCPUs (AMD EPYC).", "Together these used 20 vCPU-hours."]}}